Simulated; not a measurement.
{"formula": "BaAgF4", "space_group": "I4/mcm", "property": "altermagnetism and spin splitting", "method": {"name": "r²SCAN", "program": "dft", "known_error": "Its classing of a given order agreed with a second analysis for all 137 antiferromagnets in our tests, so it is as sure as the calculated order and structure."}, "notes": ["The remaining notes are on the crystal's structure and ground state.", "r²SCAN can choose the wrong magnetic order, or give one to a crystal that really has none."], "caution": "The crystal's structure or ground state is in some doubt; see the notes after the results.", "values": {"is_altermagnet": false, "largest_spin_moment_within_a_sphere_μB": 0.57, "best_other_order_less_best_altermagnet_meV_per_magnetic_atom": -2.3}, "structure": {"cell": {"a": 6.078, "c": 11.474}, "sites": [["Ag", "4d", 0, 0.5, 0], ["Ba", "4a", 0, 0, 0.25], ["F", "16l", 0.1766, 0.6766, 0.125]], "relaxed_in": "r²SCAN", "starting_structure": "a calculated one, made by putting other elements into a structure from the Materials Project or the Crystallography Open Database and relaxing it with the learned potential PET-OMat"}, "ground_state": {"method": "r²SCAN", "program": "dft", "energy_above_hull_meV_per_atom": 0, "magnetic_order": "antiferromagnetic"}, "notes_on_the_results": {"notes": ["In the calculated order, spins are parallel out to 4.30 Å, and opposed in all of the Ag–Ag pairs at 5.74 Å and in none at 6.08 Å. The real crystal's pattern can be another.", "It isn't an altermagnet, since a translation takes one spin's atoms to the other's, which makes the two spins' bands the same at every k-point. Of the orders that were searched, the best altermagnet lies 2.3 meV per Ag higher. That compares the best order of each sort on the structure and k-points of the search's rougher runs, and so leaves out what each gains by relaxing.", "The remaining notes are on the crystal's structure and ground state.", "Without a U, the gap in r²SCAN of a compound with moments on an open d shell can be several times too narrow."]}}